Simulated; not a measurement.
{"formula": "La2MnIr3Si4", "space_group": "P-4m2", "property": "plasma frequency and Fermi velocity", "method": {"name": "r²SCAN", "program": "The DFT code and BoltzTraP2 26.3.1", "known_error": "In our tests on 28 metals, its plasma frequencies missed the measured ones by 13% in the median and were mostly too high, most of all in the magnets Fe and FeSn, at 1.7 and 2.6 times the measured."}, "notes": ["BoltzTraP2 interpolated the bands from 717 irreducible k-points. The sums over the Fermi surface are at 300 K, without spin–orbit coupling, averaged over magnetic domains. The plasma frequency is Drude's, unscreened. All electrons are taken to have one mean free path λ, which isn't calculated. Correlations that make electrons heavier are left out.", "These are the figures of the magnetic order that is given, and can change much with that order.", "The remaining notes are on the crystal's structure and ground state.", "r²SCAN can give a metal moments that are too large, or that the real one lacks, and can choose the wrong order."], "structure": {"cell": {"a": 4.193, "c": 10.144}, "sites": [["La", "2g", 0, 0.5, 0.256], ["Mn", "1a", 0, 0, 0], ["Ir", "1b", 0.5, 0.5, 0], ["Ir", "2g", 0, 0.5, 0.622], ["Si", "1c", 0.5, 0.5, 0.5], ["Si", "1d", 0, 0, 0.5], ["Si", "2g", 0, 0.5, 0.8657]], "relaxed_in": "r²SCAN", "starting_structure": "a calculated one from the Alexandria database"}, "values": {"plasma_frequency_eV": 2.91, "rms_fermi_velocity_1e5_m_per_s": 3.16, "resistivity_times_mean_free_path_1e-16_ohm_m2": 21.0, "lowest_plasma_frequency_eV": 1.32, "highest_plasma_frequency_eV": 3.44, "resistivity_times_mean_free_path_along_best_axis_1e-16_ohm_m2": 15.4, "resistivity_times_mean_free_path_along_worst_axis_1e-16_ohm_m2": 75.8}, "ground_state": {"method": "r²SCAN", "program": "dft", "energy_above_hull_meV_per_atom": 50, "magnetic_order": "antiferromagnetic"}, "notes_on_the_results": {"notes": ["The plasma frequency is 3.44 eV in the ab plane and 1.32 along c, with a root mean square of 2.91. On their own k-mesh, these sums have 0.58 states per eV and atom at the Fermi level.", "The resistivity times λ is 15.4 × 10⁻¹⁶ Ω m² in the ab plane and 75.8 along c, with a harmonic mean of 21.0."]}, "run_times": {"this_property": ["r²SCAN single point with band energies, 8 runs (20 atoms, 280 k-points, spin-polarised): from 70 s (bands at 45 k-points) to 4.0 min (bands at 320 k-points) on 16 vCPUs (AMD EPYC), summing to 20 min.", "BoltzTraP2, band interpolation and Boltzmann transport, 4 runs (20 atoms): from 4 s (22 bands, 45 irreducible k-points) to 7 s (24 bands, 717 irreducible k-points) on 4 vCPUs, summing to 20 s.", "Together these used 5.5 vCPU-hours."]}}